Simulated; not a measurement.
{"step": "H2O* + I* → HI* + OH*", "face": "Co(0001)", "about": "Part of a network of reactions for the thermal atomic layer deposition of Co on itself. The slab was cut from the crystal at rev-vdW-DF2's lattice (a = 2.478, c = 4.003 Å), and is 6.0 Å thick, with its lowest 50% of atoms held. It's a magnet in rev-vdW-DF2, with up to 1.7 μB on an atom, and the learned potentials that proposed its structures take no spin. In rev-vdW-DF2's tests of this slab with Cl, CO and an adatom, a finer k-mesh than the energies' moved an energy of adsorption by up to 0.02 eV (1.2%), a wider cell (where the site was the same) by 0.01 eV (0.7%), and more held layers by 0.02 eV (0.9%), where the percentages are of those energies' mean size. r²SCAN+rVV10 makes the clean slab a stronger magnet than rev-vdW-DF2 does (1.80 μB an atom against 1.67), and can stand apart on it: counted from CH₄ and H₂, it puts a C atom 0.67 eV higher, against at most 0.13 on the pure metals without spin.", "method": "Plane-wave PAW DFT in our DFT code. rev-vdW-DF2 made the structures and vibrations, from starts that learned potentials proposed, and r²SCAN+rVV10, optB88-vdW and RPBE are single points on those structures. optB88-vdW is close kin to rev-vdW-DF2, so their agreement shows little, and RPBE has no dispersion, so it binds large fragments too weakly. A star marks what is adsorbed. Each fragment is alone in its cell on a clean face, where a film that grows is crowded and rough. Energies are electronic, with no zero-point energy unless they say so. The slab is Co64, with its lowest 32 atoms held, in a cell of 0.85 nm² by 22.5 Å, with a dipole correction. Its k-mesh is 2×2 shifted for structures and 3×3 shifted for energies, which are extrapolated from a Gaussian smearing of 0.2 eV. Each energy had a search for lower electronic states. rev-vdW-DF2's also tested for a magnet, and the other methods have spin only where it found one. Wavenumbers are with the slab held still, so by the reduced mass the stretch of a bond to one of its atoms is too low, by up to about half where that atom is much the lighter. Reactants and products are each at their lowest found, and apart, from runs that aren't among those timed here. Atoms count as bonded within 1.22 times the sum of their covalent radii plus 0.1 Å, and hollows of different stacking aren't told apart.", "search": "The learned potential PET-MAD began 18 scans and 40 guesses with the bonds half made, and refined the lowest, which it also tried at 24 other places. Another learned potential climbed from 32 copies of the lowest tops. DFT tried 2 of the lowest paths, and a lower one may exist. Moves between sites and conformers are taken to be faster than the step. One calculator jumped between all these structures, which is the likely cause of any warning on its trajectory's energy.", "known_errors": ["Against 15 barriers of small molecules on Ru, Rh, Ir and NiAl, derived from measurements (three are those of functionals that match molecular beams, one of them RPBE), the mean absolute error was 0.41 eV (46% of the mean size) in rev-vdW-DF2, 0.50 (55%) in r²SCAN+rVV10, 0.35 (39%) in optB88-vdW and 0.16 (18%) in RPBE. On average rev-vdW-DF2 put the 7 from the gas 0.56 eV (77%) too low, the 5 splittings on the surface 0.29 eV (31%) too low and the 3 recombinations 0.28 eV (22%) too high. In rev-vdW-DF2, 29 differences between them of over 0.2 eV (0.87 on average) were 58% off, and 86% had the right sign. So rev-vdW-DF2 missed our pass mark (0.2 eV and 25%, with differences under 50% off and 85% right in sign). RPBE met it. Trends between faces are barely tested. No measured case had a halogen, a precursor or a large ligand, or was on Mo or a silicide.", "A random 162 steps were searched again on PET-MAD alone, about three times as hard and from another seed. In rev-vdW-DF2 its top was over 0.1 eV lower (about 14% of a typical barrier) in 24, and that much higher in 11. Only 10 of the lower ones were converged saddles that lead to the products, and those were at most 0.5 eV lower.", "As a test of the program alone, VASP made r²SCAN+rVV10 single points on the same structures for 1099 steps of smaller fragments without spin. Its barriers differed from our DFT code's by a mean 0.004 eV (0.6% of their mean size), and by at most 0.03."], "outcome": "The top is a saddle that was converged on DFT's forces, with a negative curvature along its mode. DFT relaxations from its two sides gave the structures before and after it. Those could stop at 0.05 eV/Å, so either may be a shelf and no true minimum.", "top_above_the_reactants_eV": {"rev-vdW-DF2": 1.59, "r²SCAN+rVV10": 1.58, "optB88-vdW": 1.58, "RPBE": 1.8, "range": "0.22 eV, 13% of their mean size (0.01 eV without RPBE)"}, "reaction_energy_eV": {"rev-vdW-DF2": 1.4, "r²SCAN+rVV10": 1.32, "optB88-vdW": 1.39, "RPBE": 1.59, "range": "0.27 eV, 19% of their mean size (0.08 eV without RPBE)", "signs": "agree"}, "rates": {"about": "By transition-state theory, at kT/h over the highest in free energy of the top and the two sides, with no tunnelling, diffusion or count of equivalent paths. Where two fragments meet, a constant is per site, and is to be multiplied by both coverages. The adsorbate's atoms vibrate harmonically on a rigid slab, with imaginary modes and those under 50 cm⁻¹ raised to that, which understates the entropy of what is loosely bound.", "°C": [200, 300, 400], "forward": {"rev-vdW-DF2_zero_point_change_to_the_top_eV": -0.16, "rev-vdW-DF2_prefactor_over_the_top_at_300_°C_per_s": "9.2e+11", "log10_rate_constant_per_s": {"rev-vdW-DF2": [-3.3, -0.6, 1.3], "r²SCAN+rVV10": [-3.1, -0.4, 1.4], "optB88-vdW": [-3.1, -0.4, 1.4], "RPBE": [-5.5, -2.5, -0.3], "range": [2.4, 2.1, 1.7], "range_without_RPBE": [0.2, 0.2, 0.1]}}, "backward": {"rev-vdW-DF2_zero_point_change_to_the_top_eV": -0.03, "rev-vdW-DF2_prefactor_over_the_top_at_300_°C_per_s": "7.3e+12", "log10_rate_constant_per_s": {"rev-vdW-DF2": [11.0, 11.4, 11.6], "r²SCAN+rVV10": [10.4, 10.8, 11.2], "optB88-vdW": [11.1, 11.4, 11.7], "RPBE": [10.9, 11.2, 11.5], "range": [0.7, 0.6, 0.5], "range_without_RPBE": [0.7, 0.6, 0.5]}}}, "in_rev-vdW-DF2": {"apart": {"H2O*": "O to 1 Co", "I*": "I to 3 Co", "HI*": "I to 2 Co", "OH*": "O to 3 Co"}, "along_the_path": {"before": {"eV_against_the_top_on_the_structures_mesh": -1.51, "parting_O1–H2_Å": 0.98, "forming_H2–I4_Å": 2.58, "bonded": "O to 1 Co; I to 3 Co"}, "top": {"eV_against_the_top_on_the_structures_mesh": 0.0, "parting_O1–H2_Å": 2.11, "forming_H2–I4_Å": 1.69, "bonded": "O to 2 Co; I to 2 Co"}, "after": {"eV_against_the_top_on_the_structures_mesh": -0.08, "parting_O1–H2_Å": 2.95, "forming_H2–I4_Å": 1.71, "bonded": "O to 3 Co; I to 3 Co"}}, "at_the_top": {"bonds_to_the_slab_Å": {"O1–Co(s)": [2.0, 2.02], "I4–Co(s)": [2.68, 2.68]}, "own_bonds_Å": {"O1–H3": 0.98, "H2–I4": 1.69}, "bader_charge_e": -0.48, "bader_charges_e": {"O1": -1.14, "H2": -0.0, "H3": 0.56, "I4": 0.11}, "work_function_eV": {"clean": 5.21, "with_it": 4.18}, "d_band_centre_of_the_bonded_atoms_when_clean_eV": -1.39, "moment_of_the_cell_μB": {"clean": 106.89, "with_it": 106.64}, "largest_move_of_a_slab_atom_Å": 0.09, "wavenumbers_cm-1": "178i 36 68 83 127 260 371 385 453 543 1759 3598", "structure_Å": "O1 0.00 0.00 1.54; H2 0.69 1.61 2.72; H3 -0.11 -0.61 2.30; I4 1.90 2.74 2.41; Co(s) -1.29 -0.51 0.07; Co(s) 1.25 -0.53 0.07; Co(s) 2.50 1.67 0.03; Co(s) 1.22 3.81 0.05"}}, "run_times": ["a search for a fragment's poses with the learned potential PET-MAD (67 atoms): 119 s on 16 vCPUs (AMD EPYC).", "a search for a step's saddles with the learned potential PET-MAD (68 atoms): 2,317 s on 16 vCPUs (AMD EPYC).", "rev-vdW-DF2 search for a saddle and its ends in our DFT code, with the learned potential PET-MAD choosing the steps, 2 runs (68 atoms): 584 to 961 s each on 16 vCPUs (AMD EPYC).", "rev-vdW-DF2 relaxation of a slab in our DFT code (64 atoms): 82 s on 16 vCPUs (Intel Xeon).", "rev-vdW-DF2 single point on a slab in our DFT code, with a search for lower electronic states, 3 runs (64 to 68 atoms): 138 to 294 s each on 16 vCPUs (Intel Xeon).", "r²SCAN+rVV10 single point on a slab in our DFT code, with a search for lower electronic states, 2 runs (64 to 68 atoms): 241 to 813 s each on 16 vCPUs (AMD EPYC, Intel Xeon).", "optB88-vdW single point on a slab in our DFT code, with a search for lower electronic states, 2 runs (64 to 68 atoms): 277 to 354 s each on 16 vCPUs (Intel Xeon).", "RPBE single point on a slab in our DFT code, with a search for lower electronic states, 2 runs (64 to 68 atoms): 124 to 178 s each on 16 vCPUs (AMD EPYC).", "searches for saddles and their ends with a learned potential, and not DFT (68 atoms): 33 s on one shared H100.", "rev-vdW-DF2 force constants of an adsorbate by finite differences in our DFT code (68 atoms): 1,070 s on 16 vCPUs (Intel Xeon)."]}